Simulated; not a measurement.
{"formula": "Sr2VS4", "space_group": "P2_1/m", "property": "band gap", "method": {"name": "HSE06, without phonons or spin–orbit coupling", "program": "dft", "known_error": "In our tests on 44 magnetic insulators of 3d metals, HSE06 missed the measured gap, mostly an edge of absorption, by 0.7 eV on average, and was usually too wide."}, "notes": ["Whether the gap is direct is judged in the zone of the magnetic cell, which is twice as large as the crystal's primitive cell and folds its bands.", "HSE06 can open a false gap in a magnetic chalcogenide, pnictide or intermetallic compound of V, Cr, Fe, Co or Ni that is really a metal, or make a real gap far too wide: in one of our tests three times the measured one.", "The remaining notes are on the crystal's structure and ground state.", "r²SCAN+rVV10 can choose the wrong magnetic order, or give one to a crystal that really has none."], "caution": "The crystal's structure or ground state is in some doubt; see the notes after the results.", "structure": {"cell": {"a": 6.691, "b": 6.59, "c": 8.238, "beta": 108.25}, "sites": [["Sr", "2e", 0.2157, 0.25, 0.0496], ["Sr", "2e", 0.2687, 0.25, 0.5687], ["V", "2e", 0.7677, 0.25, 0.1981], ["S", "2e", 0.5789, 0.25, 0.3739], ["S", "2e", 0.6027, 0.25, 0.923], ["S", "4f", 0.0037, 0.0013, 0.7387]], "relaxed_in": "r²SCAN+rVV10", "starting_structure": "a calculated one from the Alexandria database"}, "values": {"band_gap_eV": 1.88, "gap_type": "indirect", "least_direct_gap_eV": 1.95, "sizes_of_the_largest_moments_within_atomic_spheres_μB": {"V": 0.88}}, "ground_state": {"method": "r²SCAN+rVV10", "program": "dft", "energy_above_hull_meV_per_atom": 51, "band_gap_eV": 0.35, "magnetic_order": "antiferromagnetic"}, "notes_on_the_results": {"notes": ["The remaining notes are on the crystal's structure and ground state.", "In its magnetic order, a distortion strains the crystal by up to 0.5% and shifts atoms by up to 0.04 Å, which is averaged out in the structure that is given."]}, "run_times": {"this_property": ["HSE06 single point with band energies (28 atoms, 12 k-points, bands at 7 k-points, spin-polarised): 90 s on 32 vCPUs (AMD EPYC)."]}}